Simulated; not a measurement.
{"formula": "Cu2C5NH4SCl", "space_group": "Pc", "property": "piezoelectric response", "method": {"name": "r²SCAN, from the Berry phases and stresses of strained cells, the Born charges and the vibrations at Γ, at 0 K", "program": "dft", "known_error": "In our tests of r²SCAN on three crystals like wurtzite, d₃₃ was 2 to 20% from the measured one, and a soft crystal's coefficients, or those whose electrons' and atoms' parts largely cancel, can be much further off."}, "notes": ["The H nuclei's zero-point motion is left out, and can change the response greatly where a hydrogen bond is short or a group of atoms turns easily.", "The coefficients are the independent ones of one domain, in Voigt's notation, with x along a and y in the plane of a and b. e is for a held strain, and d for a free crystal. Both change sign in the inverted crystal.", "The remaining notes are on the crystal's structure and ground state.", "r²SCAN binds monovalent Cu in halides too weakly against divalent Cu and the metal, by 0.3 to 0.5 eV for each Cu atom in our tests against measurement. So it makes the real CuCl, CuBr and CuI unstable, and halides with less Cu too stable.", "r²SCAN puts Cu's and Ag's filled d levels too high, so such a compound's gap is typically 0.6 to 1.1 eV too narrow, and can close."], "structure": {"cell": {"a": 3.882, "b": 7.864, "c": 11.383, "beta": 93.38}, "sites": [["N", "2a", 0, 0.2399, 0], ["H", "2a", 0.1807, 0.3729, 0.3918], ["H", "2a", 0.217, 0.3178, 0.8479], ["H", "2a", 0.7166, 0.4919, 0.2127], ["H", "2a", 0.7776, 0.1915, 0.1576], ["Cu", "2a", 0.0265, 0.0065, 0.468], ["Cu", "2a", 0.4407, 0.1248, 0.6734], ["C", "2a", 0.0864, 0.466, 0.4523], ["C", "2a", 0.1075, 0.3621, 0.9281], ["C", "2a", 0.83, 0.4592, 0.131], ["C", "2a", 0.8628, 0.2908, 0.1001], ["C", "2a", 0.9465, 0.4146, 0.5568], ["S", "2a", 0.9274, 0.199, 0.6001], ["Cl", "2a", 0.4499, 0.0492, 0.3305]], "relaxed_in": "r²SCAN", "starting_structure": "a measured one from the Crystallography Open Database"}, "values": {"largest_longitudinal_e_C_per_m2": 0.33, "largest_longitudinal_d_pC_per_N": 10.5, "largest_shear_d_pC_per_N": 10.8, "size_of_hydrostatic_d_pC_per_N": 7.0, "largest_longitudinal_g_mV_m_per_N": 169, "largest_thickness_coupling_k2_percent": 4.5, "largest_shear_thickness_coupling_k2_percent": 4.1, "largest_clamped_film_e31f_C_per_m2": 0.27, "largest_harvesting_figure_GPa": 1.3, "e_C_per_m2": {"e11": 0.32, "e12": -0.17, "e13": 0.09, "e15": 0.02, "e24": 0.01, "e26": -0.01, "e31": 0.01, "e32": 0.07, "e33": 0.04, "e35": 0.04}, "d_pC_per_N": {"d11": 9.9, "d12": -3.1, "d13": -0.3, "d15": 4.9, "d24": 0.4, "d26": -0.5, "d31": -0.5, "d32": 0.7, "d33": 2.4, "d35": 6.5}, "elastic_constants_GPa": {"C11": 40.6, "C12": 16.9, "C13": 18.6, "C22": 95.2, "C23": 19.6, "C33": 29.8, "C44": 11.8, "C55": 9.2, "C66": 6.3, "C15": -4.1, "C25": -6.0, "C35": -5.3, "C46": -4.8}}, "ground_state": {"method": "r²SCAN", "program": "dft", "energy_above_hull_meV_per_atom": 238, "magnetic_order": "none"}, "notes_on_the_results": {"notes": ["The longitudinal e is largest in size along (x, y, z) = (1.00, 0.00, 0.10), at +0.33 C/m². Of that, +0.07 comes from the electrons with the atoms held, and +0.26 from the atoms' shifts.", "A plate's most nearly longitudinal thickness vibration has a coupling k² of up to 4.5%, with the plate's normal along (x, y, z) = (0.98, 0.00, 0.22). Along it, the static permittivity with the cell held is 6.6, and the stiffness against stretching is 37 GPa. A shear thickness vibration's k² is up to 4.1%, with the normal along (x, y, z) = (0.84, 0.54, 0.00). Its motion is along (x, y, z) = (0.73, −0.68, 0.02), with an e of 0.22 C/m² in size and a stiffness at zero field of 20.9 GPa. The static permittivity along that normal is 6.1.", "In a film that its substrate holds in the plane, the transverse coefficient e₃₁,f, which is the charge on its faces for a stretch in the plane, is up to 0.27 C/m² in size, with the film's normal along a. With that normal, e₃₁,f is −0.27 C/m² for a stretch along (x, y, z) = (0.00, 1.00, 0.00), against −0.04 for one across that. Of the −0.27, +0.05 comes from the electrons with the atoms held, and −0.32 from the atoms' shifts, to which the vibration at 74 cm⁻¹ (45% Cl, 29% Cu and 15% C, by kinetic energy) gives −0.22. The harvesting figure e₃₁,f²/ε is up to 1.3 GPa, with the normal along (x, y, z) = (−0.98, 0.00, 0.22), where the film's relative permittivity is 6.2.", "In size, the largest longitudinal d is 10.5 pC/N, along (x, y, z) = (0.97, 0.00, 0.23). The largest voltage coefficient g of a plate with electrodes on its faces, which is d over the free crystal's permittivity, both along its normal, is 169 mV m/N, along (x, y, z) = (0.99, 0.00, 0.15). The largest shear coefficient of any cut is 10.8 pC/N in size, with the field along (x, y, z) = (0.84, 0.54, −0.07), and the shear in a plane that contains the field. The hydrostatic coefficient, which is the polarisation that an equal pressure on all sides gives, is 7.0 pC/N in size."]}, "run_times": {"this_property": ["r²SCAN DFPT Γ-point phonons, permittivity and Born charges with their ground state (28 atoms, 48 k-points, further k-points of its own for the field's response): 3.1 min on 16 vCPUs (Intel Xeon).", "r²SCAN single point with Berry-phase polarisation, 9 runs (28 atoms, 84 k-points): 14 to 29 s each on 16 vCPUs (Intel Xeon), summing to 3.5 min.", "Together these used 1.8 vCPU-hours."]}}